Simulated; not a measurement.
{"material": "Ru(0001) on N-ended TaN(0001) (tungsten carbide structure)", "family": "metal films on conducting carbides and nitrides", "design": {"metal": "Ru(0001)", "substrate": "theta-TaN(0001):N"}, "interface": "Ru(0001) on N-ended TaN(0001) (tungsten carbide structure)", "metal_structure": "hcp", "model": "A clean film on a clean face, at 0 K. It is strained to a common cell with at least six of its atoms to a layer, and never to a smaller one or a multiple of that, even where the two lattices match, so it usually meets the face at many different sites. The work of adhesion is the work to part them, or twice the metal's surface energy if that is less. The contact angle follows from it by the Young–Dupré equation.", "method": "r²SCAN+rVV10 with PAW at 450 eV, in the DFT code. The learned potential PET-MAD searched for the face's reconstruction and the film's placing, and DFT relaxed the lowest that it found, with the ceramic's lower half held and the film's outer layers rigid. There is no dipole correction. Each material's crystal and surface energy, and an insulator's band edges, were calculated once beforehand, and aren't among this design's timed runs.", "check_against_measurements": {"summary": "The work of adhesion was compared with published wetting, mostly read at second hand (Samsonov 1980, Xiao 1996, Nicholas 1998, Frage 2002, and others). Nearly all is of liquid drops, whose works were divided by 0.78, the median ratio of the liquids' measured tensions to the calculated surface energies. Only six pairs on these crystals were scored, too few for a verdict. Changes between Ag, Cu, Co and Ni on TiN were 0.89 J/m² off, against 1.68 for predicting none. The one change of substrate was 2.7 J/m² off, against a single doubtful angle for Co on ZrN, so the least change is supported only for a change of metal. On TiN and TiC, Ag, Cu, Co and Sn came out 0.5 to 1.2 J/m² too high. Pairs that reacted in the laboratory or were disputed were left out, though some are allowed here, such as Co on TiC. The angle was not scored, and the height is unchecked. Those six are all on the rock salt structure. Two that were found later, Cu on Mo₂C and Ag on Ti₂SnC, were missed by 0.1 and 0.2 J/m². The second was calculated to wet fully, so its value is just twice silver's surface energy. The other structures are unchecked, as are films of Sb, Bi and compounds.", "properties": {"work of adhesion": {"bar": "missed, with an error in a change of 1.30 J/m² where at most 0.45 was allowed, on 4 independent changes where 8 were needed", "least_change_taken_as_resolved": "1.5 J/m²"}}}, "known_limit": "The work to part is the strained film's, while the metal's surface energy is the unstrained one. The contact angle, the cap on the work of adhesion and any interface energy therefore mix the two, and may be biased where the strain changes the film's area by over 5%, as it does in this cell. The size of that bias wasn't calculated.", "warnings": ["This face's ending names its highest atoms, or an ionic crystal's highest cation, which needn't make up its whole outer plane."], "work_of_adhesion_J_per_m2": 3.74, "work_to_part_J_per_m2": 3.74, "work_to_part_before_sides_relax_J_per_m2": 4.93, "work_to_part_by_PET_MAD_J_per_m2": 2.55, "given_back_as_sides_relax_J_per_m2": {"film": 0.18, "ceramic": 1.01}, "contact_angle_degrees": 81, "metal_surface_energy_J_per_m2": 3.24, "ceramic_surface_energy_mean_of_both_faces_J_per_m2": 4.51, "first_layer_above_highest_ceramic_atom_angstrom": 1.7, "first_layer_to_nearest_ceramic_atom": {"Ru–Ta": {"least_angstrom": 2.94, "mean_angstrom": 3.23, "film_atoms": 9, "film_atoms_near_the_least": 3, "near_means_within_angstrom": 0.35}, "Ru–N": {"least_angstrom": 2.0, "mean_angstrom": 2.11, "film_atoms": 9, "film_atoms_near_the_least": 9, "near_means_within_angstrom": 0.35}}, "in_the_top_angstrom_of_a_cell_of_the_bare_face": "1 N", "area_angstrom2": 52.0, "film_principal_strains": [-0.0415, -0.0415], "angle_as_laid_between_film_shortest_in_plane_bond_and_face_shortest_repeat_degrees": 19.1, "k_mesh": [4, 4, 1], "crystals": ["TaN is indexed in P-6m2, with a = 2.930 Å, c = 2.880 Å, as DFT relaxed it. It started from the Crystallography Open Database's entry 1538016, which PET-MAD relaxed first."], "structure_relaxed_by_PET_MAD": {"cell_angstrom": [[1.465, -7.612, 0.0], [7.325, -2.537, 0.0], [0.0, 0.0, 26.299]], "elements": ["Ta", "Ta", "Ta", "Ta", "Ta", "Ta", "Ta", "N", "N", "N", "N", "N", "N", "N", "Ta", "Ta", "Ta", "Ta", "Ta", "Ta", "Ta", "N", "N", "N", "N", "N", "N", "N", "Ta", "Ta", "Ta", "Ta", "Ta", "Ta", "Ta", "N", "N", "N", "N", "N", "N", "N", "Ru", "Ru", "Ru", "Ru", "Ru", "Ru", "Ru", "Ru", "Ru", "Ru", "Ru", "Ru", "Ru", "Ru", "Ru", "Ru", "Ru", "Ru", "Ru", "Ru", "Ru", "Ru", "Ru", "Ru", "Ru", "Ru", "Ru", "Ru", "Ru", "Ru", "Ru", "Ru", "Ru", "Ru", "Ru", "Ru"], "positions_angstrom": [[7.329, -7.615, 5.5], [4.399, -7.615, 5.5], [5.864, -5.078, 5.5], [2.934, -5.078, 5.5], [4.399, -2.54, 5.5], [1.469, -2.54, 5.5], [0.004, -0.003, 5.5], [4.394, -5.92, 6.962], [1.464, -5.92, 6.962], [2.929, -3.382, 6.962], [7.324, -5.92, 6.962], [1.464, -0.845, 6.962], [5.859, -3.382, 6.962], [5.859, -8.457, 6.962], [7.325, -7.612, 8.377], [4.395, -7.612, 8.377], [5.86, -5.075, 8.377], [2.93, -5.075, 8.377], [4.395, -2.537, 8.377], [1.465, -2.537, 8.377], [0.0, 0.0, 8.377], [4.4, -5.912, 9.799], [1.465, -5.919, 9.809], [2.925, -3.388, 9.767], [7.317, -5.917, 9.799], [1.462, -0.838, 9.768], [5.862, -3.389, 9.798], [5.866, -8.456, 9.768], [7.329, -7.602, 11.282], [4.402, -7.605, 11.257], [5.858, -5.071, 11.315], [2.931, -5.079, 11.282], [4.392, -2.543, 11.256], [1.456, -2.53, 11.257], [1.456, -7.608, 11.281], [4.369, -5.947, 12.556], [1.465, -5.917, 12.647], [2.904, -3.363, 12.431], [7.365, -5.921, 12.557], [1.494, -0.827, 12.432], [5.844, -3.338, 12.554], [5.861, -8.485, 12.432], [6.392, -11.514, 14.419], [3.968, -10.714, 14.389], [8.808, -12.462, 14.418], [5.835, -8.966, 14.389], [3.387, -8.224, 14.388], [8.282, -9.892, 14.173], [6.777, -14.079, 14.418], [4.427, -13.254, 14.179], [9.268, -14.908, 14.186], [7.821, -11.262, 16.47], [5.374, -10.432, 16.495], [2.929, -9.582, 16.496], [7.346, -8.735, 16.423], [4.887, -7.89, 16.494], [2.431, -7.031, 16.424], [8.31, -13.823, 16.469], [5.847, -12.967, 16.469], [3.412, -12.137, 16.424], [6.35, -11.556, 18.671], [3.909, -10.71, 18.671], [8.792, -12.402, 18.671], [5.862, -9.019, 18.671], [3.421, -8.173, 18.671], [8.304, -9.864, 18.671], [6.839, -14.093, 18.671], [4.397, -13.248, 18.671], [9.28, -14.939, 18.671], [7.815, -11.274, 20.799], [5.374, -10.428, 20.799], [2.932, -9.582, 20.799], [7.327, -8.737, 20.799], [4.886, -7.891, 20.799], [2.444, -7.045, 20.799], [8.304, -13.811, 20.799], [5.862, -12.966, 20.799], [3.421, -12.12, 20.799]]}, "structure_relaxed_by_DFT": {"cell_angstrom": [[1.465, -7.612, 0.0], [7.325, -2.537, 0.0], [0.0, 0.0, 26.299]], "elements": ["Ta", "Ta", "Ta", "Ta", "Ta", "Ta", "Ta", "N", "N", "N", "N", "N", "N", "N", "Ta", "Ta", "Ta", "Ta", "Ta", "Ta", "Ta", "N", "N", "N", "N", "N", "N", "N", "Ta", "Ta", "Ta", "Ta", "Ta", "Ta", "Ta", "N", "N", "N", "N", "N", "N", "N", "Ru", "Ru", "Ru", "Ru", "Ru", "Ru", "Ru", "Ru", "Ru", "Ru", "Ru", "Ru", "Ru", "Ru", "Ru", "Ru", "Ru", "Ru", "Ru", "Ru", "Ru", "Ru", "Ru", "Ru", "Ru", "Ru", "Ru", "Ru", "Ru", "Ru", "Ru", "Ru", "Ru", "Ru", "Ru", "Ru"], "positions_angstrom": [[7.329, -7.615, 5.5], [4.399, -7.615, 5.5], [5.864, -5.078, 5.5], [2.934, -5.078, 5.5], [4.399, -2.54, 5.5], [1.469, -2.54, 5.5], [0.004, -0.003, 5.5], [4.394, -5.92, 6.962], [1.464, -5.92, 6.962], [2.929, -3.382, 6.962], [7.324, -5.92, 6.962], [1.464, -0.845, 6.962], [5.859, -3.382, 6.962], [5.859, -8.457, 6.962], [7.325, -7.612, 8.377], [4.395, -7.612, 8.377], [5.86, -5.075, 8.377], [2.93, -5.075, 8.377], [4.395, -2.537, 8.377], [1.465, -2.537, 8.377], [0.0, 0.0, 8.377], [4.401, -5.918, 9.797], [1.465, -5.92, 9.8], [2.928, -3.388, 9.786], [7.319, -5.916, 9.797], [1.461, -0.841, 9.787], [5.859, -3.39, 9.797], [5.865, -8.457, 9.786], [7.322, -7.604, 11.269], [4.413, -7.604, 11.274], [5.86, -5.074, 11.312], [2.938, -5.075, 11.268], [4.392, -2.557, 11.273], [1.448, -2.524, 11.274], [1.459, -7.616, 11.268], [4.356, -5.945, 12.537], [1.466, -5.917, 12.616], [2.904, -3.371, 12.443], [7.366, -5.941, 12.538], [1.485, -0.828, 12.444], [5.858, -3.334, 12.537], [5.864, -8.484, 12.443], [6.388, -11.512, 14.41], [3.947, -10.713, 14.378], [8.82, -12.453, 14.406], [5.848, -8.986, 14.378], [3.402, -8.201, 14.377], [8.294, -9.887, 14.156], [6.786, -14.086, 14.408], [4.424, -13.243, 14.154], [9.267, -14.918, 14.157], [7.824, -11.268, 16.482], [5.37, -10.439, 16.491], [2.93, -9.571, 16.492], [7.351, -8.74, 16.447], [4.901, -7.892, 16.492], [2.44, -7.024, 16.445], [8.309, -13.818, 16.481], [5.858, -12.965, 16.481], [3.409, -12.136, 16.449], [6.354, -11.558, 18.645], [3.913, -10.712, 18.645], [8.796, -12.403, 18.645], [5.866, -9.02, 18.645], [3.424, -8.175, 18.645], [8.307, -9.866, 18.645], [6.842, -14.095, 18.645], [4.401, -13.249, 18.645], [9.284, -14.941, 18.645], [7.819, -11.276, 20.772], [5.378, -10.43, 20.772], [2.936, -9.584, 20.772], [7.331, -8.738, 20.772], [4.889, -7.893, 20.772], [2.448, -7.047, 20.772], [8.307, -13.813, 20.772], [5.866, -12.967, 20.772], [3.424, -12.122, 20.772]]}, "notes_on_the_results": {"warnings": ["The ceramic's top, from which the height is taken, is at its highest N, and 0.23 Å above the bare face's. Of the atoms in its outer 1 Å, 4 of 7 N have risen by 0.16 to 0.23 Å. The rest have kept their heights within 0.1 Å."]}, "run_times": ["search of a film's placings with PET-MAD (78 atoms): 61 s on 16 vCPUs (AMD EPYC).", "r²SCAN+rVV10 relaxation of a slab, 5 runs (36 to 78 atoms): 27 to 292 s each on 16 vCPUs (AMD EPYC, Intel Xeon)."]}